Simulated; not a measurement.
{"formula": "V2Rh9Cu", "space_group": "P4/mmm", "property": "Bader charges", "method": {"name": "r²SCAN, with Bader's analysis of the density", "program": "our DFT code", "known_error": "In our tests on over 100 crystals, our DFT code's and VASP's mean charges of an element differed by 0.01 e in the median, and by about 0.3 e at most, in perchlorates, where our DFT code's match a calculation with all the electrons."}, "notes": ["Sites are numbered by element in the order of the structure's list, and are given only where an element's atoms differ by 0.05 e or more.", "A Bader charge is not an oxidation state: in a salt it's usually smaller, and in an alloy it also counts how the atoms share the space.", "Our own script averages the atoms' charges, and gives any maximum of the density on a bond between two like atoms of a non-metal or metalloid to those atoms.", "Electrons between the atoms, as in an electride, count as an atom's unless the density has a maximum there."], "structure": {"cell": {"a": 3.772, "c": 11.3}, "sites": [["V", "2g", 0, 0, 0.3273], ["Rh", "1c", 0.5, 0.5, 0], ["Rh", "2e", 0, 0.5, 0.5], ["Rh", "2h", 0.5, 0.5, 0.3352], ["Rh", "4i", 0, 0.5, 0.1706], ["Cu", "1a", 0, 0, 0]], "relaxed_in": "r²SCAN", "starting_structure": "a calculated one from the Alexandria database"}, "values": {"mean_charges_e": {"V": 1.31, "Rh": -0.32, "Cu": 0.22}, "charges_of_unlike_sites_e": {"Rh1": -0.16, "Rh2": -0.4, "Rh3": -0.38, "Rh4": -0.28}, "mean_basin_volumes_Å3": {"V": 8.9, "Rh": 14.7, "Cu": 10.7}}, "ground_state": {"method": "r²SCAN", "program": "our DFT code", "energy_above_hull_meV_per_atom": 14, "magnetic_order": "none"}, "run_times": {"this_property": ["Our DFT code, r²SCAN single point with Bader charges (12 atoms, 588 k-points): 51 s on 4 vCPUs (AMD EPYC)."]}}